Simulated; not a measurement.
{"formula": "Li5S2Cl", "space_group": "P2_1/c", "property": "refractive index and optical absorption", "method": {"name": "r²SCAN by independent particles, moved to HSE06's gap, without excitons, local fields, phonons or spin–orbit coupling", "program": "dft", "known_error": "In our tests on 54 crystals with direct gaps over 1.2 eV, it missed the refractive index measured below the gap by 3% on average, while Abbe numbers were about a quarter too high, and absorption near the edge was often only half the measured."}, "notes": ["Coordinates of k are in the reciprocal axes of the conventional cell.", "The remaining notes are on the crystal's structure and ground state.", "The gap in r²SCAN is typically 20 to 30% too narrow, by our tests."], "structure": {"cell": {"a": 9.977, "b": 7.819, "c": 6.978, "beta": 105.88}, "sites": [["Li", "4e", 0.0171, 0.1312, 0.1933], ["Li", "4e", 0.2315, 0.1316, 0.652], ["Li", "4e", 0.2427, 0.6148, 0.6481], ["Li", "4e", 0.4063, 0.125, 0.0419], ["Li", "4e", 0.4252, 0.6277, 0.0556], ["S", "4e", 0.1519, 0.1249, 0.9441], ["S", "4e", 0.499, 0.1237, 0.7479], ["Cl", "4e", 0.1764, 0.6295, 0.9546]], "relaxed_in": "r²SCAN", "starting_structure": "a calculated one from the Alexandria database"}, "values": {"refractive_index_at_long_wavelengths": 1.85, "electronic_permittivity": 3.43, "refractive_index_at_589_nm": 1.89, "refractive_index_at_589_nm_by_polarisation": {"along c": 1.89, "along b": 1.89, "perpendicular to the bc plane": 1.9}, "birefringence_at_long_wavelengths": 0.01, "birefringence_at_589_nm": 0.012, "abbe_number": 29, "onset_of_direct_absorption_at_1_per_μm_eV": 5.17, "onset_above_band_gap_eV": 0.41, "onset_of_direct_absorption_at_10_per_μm_eV": 5.78, "direct_absorption_at_589_nm_per_μm": 0, "efficiency_of_an_ideal_solar_cell_0.5_μm_thick_by_direct_absorption_percent": 0.0}, "ground_state": {"method": "r²SCAN", "program": "dft", "energy_above_hull_meV_per_atom": 43, "magnetic_order": "none"}, "notes_on_the_results": {"notes": ["Every transition is moved up by 0.52 eV, which makes the least direct gap 4.89 eV, as in HSE06. The band gap in HSE06 is 4.76 eV, and without phonons nothing is absorbed between the two.", "The transition across r²SCAN's least direct gap, at the zone-boundary point k = (0.5, 0, 0), is weak: its Kane energy 2|p|²/m is 0.04 eV, as a mean over polarisations. The first transition at that point whose mean Kane energy is 1 eV or more lies 1.10 eV higher.", "Some polarisation reaches 1 per μm at 5.08 eV, and at 5.37 eV all of them do, a spread of 0.29 eV. The first polarisation lies at 3° from a and the last along b, 90° apart.", "Up to 12 eV, the mean ε₂, smoothed by 0.1 eV, has a peak of 6.7 at 8.1 eV.", "The onsets share the error of HSE06's gap. In our tests on crystals other than halides to which it gave 4 to 6 eV, HSE06 missed 14 measured band gaps by 0.4 eV on average, nearly always too narrow, and 28 edges of absorption by as much, either way."]}, "run_times": {"this_property": ["HSE06 single point with band energies (32 atoms, 12 k-points, bands at 6 k-points): 14 s on 16 vCPUs (AMD EPYC).", "r²SCAN single point with independent-particle optics (32 atoms, 36 k-points, 175 bands, k·p interpolation between the k-points): 23 s on 16 vCPUs (Intel Xeon).", "r²SCAN single point with independent-particle optics (32 atoms, 36 k-points, 1 k-point for the optics, 59 empty bands): 10 s on 16 vCPUs (Intel Xeon).", "Together these used 13 vCPU-minutes."]}}